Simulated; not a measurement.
{"formula": "Ca2Mg(PO4)2·2H2O", "space_group": "P-1", "property": "point defect", "of": {"defect": "La on Ca's site"}, "method": {"name": "r²SCAN supercell at one k-point, searched from several starting structures in PBEsol, corrected for its size, and set against HSE06's band edges", "program": "VASP 6.6.1, with our DFT code for the band edges and the permittivity, and pydefect 0.10.1 for the correction"}, "notes": ["Charges from +1 to −3 were calculated, in a supercell of 95 atoms whose images lie 10.1 Å apart. There, at one mean-value k-point, away from Γ, VASP relaxed 20 defect structures with PBEsol, and then, with r²SCAN, the best at each charge that the defect held. A relaxation stops, often at its first step in the second functional, once it is predicted to gain under 4 meV more in the first or 8 meV in the second, and that gain is counted. One that runs out of steps may have up to 50 meV left. The size correction (after Kumagai and Oba) uses a static permittivity of 7.0 to 9.0 by axis.", "Where La has a partly filled d or f shell, its levels are less sure, since r²SCAN misplaces such a shell.", "This La has its usual valence at a charge of +1, so at −3 the last electrons may be trapped on the host's atoms beside it. Only the nearest neighbours are listed, so longer bonds may be left out. HSE06 often makes so wide a gap too narrow, by a few tenths of an eV or, in the widest, by over 2 eV, so levels may lie further from one edge or both than is given, and one just inside the true gap may be missed. The edges' error also passes into the formation energies of charged states, and of those with a shallow or localised carrier.", "The remaining notes are on the crystal's structure and ground state.", "The gap in r²SCAN is typically 20 to 30% too narrow, by our tests."], "caution": "Some of these results are doubtful; see the notes after them.", "values": {"host_band_gap_eV": 7.47, "stable_charges": [1, 0], "further_charges_may_be_stable": true, "transition_levels": [{"charges": "+1/0", "above_valence_band_eV": null, "below_conduction_band_eV": null}], "formation_energy_with_fermi_level_at_valence_band_top_eV": {"+1": -2.45, "0": null}, "formation_energy_with_fermi_level_in_mid_gap_eV": 1.29, "growth_for_these_energies": {"favours_the_defect": "most", "chemical_potentials_from_elements_at_0_K_eV": {"La": -7.72, "Ca": -5.7}, "in_equilibrium_with": ["H₂ gas at 1000 K and 1 bar", "solid Ca₅(PO₄)₃(OH) from the Materials Project", "solid LaPO₄ from the Materials Project", "solid Mg₂(PO₄)(OH)·3H₂O from the Materials Project", "solid Mg₇(PO₄)₂(OH)₈ from the Materials Project"]}, "unpaired_electrons": {"+1": 0, "0": 1}}, "structure": {"cell": {"a": 5.438, "b": 5.718, "c": 6.779, "alpha": 107.44, "beta": 97.22, "gamma": 108.65}, "sites": [["Ca", "2i", 0.3479, 0.6987, 0.2391], ["Mg", "1a", 0, 0, 0], ["H", "2i", 0.0803, 0.1698, 0.6831], ["H", "2i", 0.1457, 0.1231, 0.3974], ["P", "2i", 0.3359, 0.6658, 0.7559], ["O", "2i", 0.0686, 0.9497, 0.2779], ["O", "2i", 0.1063, 0.666, 0.8719], ["O", "2i", 0.2799, 0.3769, 0.6144], ["O", "2i", 0.3655, 0.8425, 0.6244], ["O", "2i", 0.4038, 0.2543, 0.0713]], "relaxed_in": "r²SCAN", "starting_structure": "a measured one from the Crystallography Open Database"}, "ground_state": {"method": "r²SCAN", "program": "our DFT code", "energy_above_hull_meV_per_atom": 0, "magnetic_order": "none"}, "notes_on_the_results": {"notes": ["Aligned by the mean electrostatic potential, HSE06's valence-band top lies 0.83 eV below r²SCAN's, and its conduction-band bottom 0.30 eV above r²SCAN's, whose gap is 6.35 eV with the supercell's settings. Unless it is said below, a deep level stays put while those edges move, so its depth changes by that edge's shift.", "The charges' crossing (+1/−1) lies 5.46 eV above the valence-band top.", "At a charge of +1, it has 8 O at 2.44 to 2.66 Å and 2 H at 2.83 to 2.97 Å, where Ca had 8 O at 2.36 to 2.67 Å and 2 H at 2.73 to 2.89 Å. At a charge of −1, it has 6 O at 2.24 to 2.66 Å and 1 H at 2.43 Å, where Ca had 8 O at 2.36 to 2.67 Å and 1 H at 2.73 Å (of which 2 O are now 2.93 to 2.98 Å away), and lies 0.5 Å off the site, and one H atom has moved 1.7 Å off its site. At a charge of −3, it has 8 O at 2.32 to 2.71 Å, 1 P at 2.81 Å and 1 H at 2.93 Å, where Ca had 8 O at 2.36 to 2.67 Å and 1 H at 2.73 Å, and one P atom has moved 1.4 Å off its site. At a charge of 0 the defect has the localised electron. 100% of its orbital is on one La. The La's 8 bonds to O, of 2.44 to 2.66 Å, lengthen by between 0.08 and 0.15 Å.", "The following capture's numbers are only for information, and aren't settled, since the energy of one of its two charges isn't. At a charge of 0 the defect can capture a hole from the valence-band top, which frees 4.92 eV. The atoms then move, by 2.2 amu^½ Å in mass-weighted distance, and give 1.20 eV to phonons, so the emission peaks at 3.72 eV. Of that relaxation, 0.49 eV is the correction for the cell's size, mostly for the ions' polarisation beyond it. The motion and its forces are only those within the cell. By the forces that set off that motion, the phonons' mean energy is 82 meV, and so the Huang–Rhys factor is 15. That makes the band 0.74 eV wide at half its height in the cold, and 0.77 eV at 300 K. The two states' parabolas cross 2.9 eV up, which is the classical barrier to capture without light. Any error in HSE06's gap passes into these energies.", "At a charge of 0 the electron settles on La, whose empty 4f levels r²SCAN puts too low, so that charge's energy and levels aren't settled. Whether a charge more negative than 0 is stable isn't known, since that turns on an energy that this method can't give.", "These numbers aren't settled, and are only for information. With the Fermi level at the valence-band top, the formation energy came out at 2.47 eV at a charge of 0, 8.48 eV at −1, 15.93 eV at −2 and 21.00 eV at −3. A localised carrier's energy is from an orbital of the distorted cell without it, and moves with its band edge from r²SCAN to HSE06. Counted from the valence-band top, the runs put the level (+1/0) at 4.92 eV, the level (0/−1) at 6.01 eV and the level (−1/−3) at 6.26 eV.", "H₂ and O₂ are taken as no richer than at 1000 K and 1 bar, and all else is at 0 K. With the Fermi level less than 2.45 eV above the valence-band top its energy is below zero, so it would form until it had pushed the Fermi level back."], "on_the_method": {"known_error": "Twenty donors' levels were 0.15 eV from measured ones on average, but the seven deeper than 0.1 eV were 0.4 off and the worst 1.4; formation energies were 0.5 eV off for Schottky and Frenkel pairs, nearly all in halides, and a like calculation of neutral oxygen vacancies was 0.8 eV off."}}, "run_times": {"this_property": ["Our DFT code, r²SCAN single point (19 atoms, 60 k-points): 15 s on 4 vCPUs (Intel Xeon).", "Our DFT code, HSE06 single point with band energies (19 atoms, 36 k-points, bands at 1 k-point): 45 s on 16 vCPUs (Intel Xeon).", "Our DFT code, r²SCAN single point with band energies (19 atoms, 120 k-points, bands at 4 k-points): 6 s on 16 vCPUs (Intel Xeon).", "Our DFT code, r²SCAN DFPT Γ-point phonons, permittivity and Born charges with their ground state (19 atoms, 60 k-points, further k-points of its own for the field's response): 32 s on 16 vCPUs (AMD EPYC).", "pydefect, finite-size charge corrections, 31 runs: 2 to 4 s each on 4 vCPUs, summing to 78 s.", "Its runs, timed or not, include those on the perfect crystal, and any on an element, but not those behind its hull of competing phases."]}}